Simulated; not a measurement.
{"step": "CH3CH(CH2)O* → CH3CH(CH)O* + H*", "face": "C54-TiSi₂(131)", "about": "Part of a network of reactions for the thermal atomic layer deposition of TiSi2 on itself. The slab was cut from the crystal at rev-vdW-DF2's lattice (a = 4.805, b = 8.267, c = 8.541 Å), and is 7.5 Å thick, with its lowest 50% of atoms held and Si and Ti outermost. In rev-vdW-DF2 its surface energy is 10% above that of the lowest face that was tried, (111), at chemical potentials midway between those of the film's equilibria with its two neighbouring solids. In rev-vdW-DF2's tests of this slab with Cl, CO and an adatom, a finer k-mesh than the energies' moved an energy of adsorption by up to 0.01 eV (0.8%), a wider cell (where the site was the same) by 0.008 eV (0.5%), and more held layers by 0.01 eV (0.7%), where the percentages are of those energies' mean size. By rev-vdW-DF2's static energies this ending would take up more Si even at the film's Si-poor limit, so a lone fragment here binds to a face that would probably be partly covered. The film is taken to be this form of the crystal, though it may grow in another, or be amorphous.", "method": "Plane-wave PAW DFT in our DFT code. rev-vdW-DF2 made the structures and vibrations, from starts that learned potentials proposed, and r²SCAN+rVV10, optB88-vdW and RPBE are single points on those structures. optB88-vdW is close kin to rev-vdW-DF2, so their agreement shows little, and RPBE has no dispersion, so it binds large fragments too weakly. A star marks what is adsorbed. Each fragment is alone in its cell on a clean face, where a film that grows is crowded and rough. Energies are electronic, with no zero-point energy unless they say so. The slab is Ti24Si48, with its lowest 36 atoms held, in a cell of 1.11 nm² by 25 Å, with a dipole correction. Its k-mesh is 2×2 shifted for structures and 3×3 shifted for energies, which are extrapolated from a Gaussian smearing of 0.2 eV. Each energy had a search for lower electronic states. rev-vdW-DF2's also tested for a magnet, and the other methods have spin only where it found one. Wavenumbers are with the slab held still, so by the reduced mass the stretch of a bond to one of its atoms is too low, by up to about half where that atom is much the lighter. Reactants and products are each at their lowest found, and apart, from runs that aren't among those timed here. Atoms count as bonded within 1.22 times the sum of their covalent radii plus 0.1 Å, and hollows of different stacking aren't told apart.", "search": "The learned potential PET-MAD began 18 scans and 40 guesses with the bonds half made, and refined the lowest, which it also tried at 24 other places. Another learned potential climbed from 32 copies of the lowest tops. DFT tried 2 of the lowest paths, and a lower one may exist. Moves between sites and conformers are taken to be faster than the step. One calculator jumped between all these structures, which is the likely cause of any warning on its trajectory's energy.", "known_errors": ["Against 15 barriers of small molecules on Ru, Rh, Ir and NiAl, derived from measurements (three are those of functionals that match molecular beams, one of them RPBE), the mean absolute error was 0.41 eV (46% of the mean size) in rev-vdW-DF2, 0.50 (55%) in r²SCAN+rVV10, 0.35 (39%) in optB88-vdW and 0.16 (18%) in RPBE. On average rev-vdW-DF2 put the 7 from the gas 0.56 eV (77%) too low, the 5 splittings on the surface 0.29 eV (31%) too low and the 3 recombinations 0.28 eV (22%) too high. In rev-vdW-DF2, 29 differences between them of over 0.2 eV (0.87 on average) were 58% off, and 86% had the right sign. So rev-vdW-DF2 missed our pass mark (0.2 eV and 25%, with differences under 50% off and 85% right in sign). RPBE met it. Trends between faces are barely tested. No measured case had a halogen, a precursor or a large ligand, or was on Mo or a silicide.", "A random 162 steps were searched again on PET-MAD alone, about three times as hard and from another seed. In rev-vdW-DF2 its top was over 0.1 eV lower (about 14% of a typical barrier) in 24, and that much higher in 11. Only 10 of the lower ones were converged saddles that lead to the products, and those were at most 0.5 eV lower.", "As a test of the program alone, VASP made r²SCAN+rVV10 single points on the same structures for 1099 steps of smaller fragments without spin. Its barriers differed from our DFT code's by a mean 0.004 eV (0.6% of their mean size), and by at most 0.03."], "outcome": "The top is a saddle that was converged on DFT's forces, with a negative curvature along its mode. DFT relaxations from its two sides gave the structures before and after it. Those could stop at 0.05 eV/Å, so either may be a shelf and no true minimum.", "top_above_the_reactants_eV": {"rev-vdW-DF2": 0.92, "r²SCAN+rVV10": 0.99, "optB88-vdW": 0.96, "RPBE": 1.04, "range": "0.12 eV, 12% of their mean size (0.07 eV without RPBE)"}, "reaction_energy_eV": {"rev-vdW-DF2": 0.4, "r²SCAN+rVV10": 0.45, "optB88-vdW": 0.4, "RPBE": 0.51, "range": "0.11 eV, 25% of their mean size (0.05 eV without RPBE)", "signs": "agree"}, "rates": {"about": "By transition-state theory, at kT/h over the highest in free energy of the top and the two sides, with no tunnelling, diffusion or count of equivalent paths. Where two fragments meet, a constant is per site, and is to be multiplied by both coverages. The adsorbate's atoms vibrate harmonically on a rigid slab, with imaginary modes and those under 50 cm⁻¹ raised to that, which understates the entropy of what is loosely bound.", "°C": [200, 300, 400], "forward": {"rev-vdW-DF2_zero_point_change_to_the_top_eV": -0.16, "rev-vdW-DF2_prefactor_over_the_top_at_300_°C_per_s": "5.4e+12", "log10_rate_constant_per_s": {"rev-vdW-DF2": [4.6, 6.1, 7.1], "r²SCAN+rVV10": [3.8, 5.4, 6.6], "optB88-vdW": [4.2, 5.7, 6.8], "RPBE": [3.3, 5.0, 6.2], "range": [1.3, 1.1, 0.9], "range_without_RPBE": [0.8, 0.7, 0.5]}}, "backward": {"rev-vdW-DF2_zero_point_change_to_the_top_eV": -0.01, "rev-vdW-DF2_prefactor_over_the_top_at_300_°C_per_s": "5.3e+12", "log10_rate_constant_per_s": {"rev-vdW-DF2": [7.3, 8.3, 9.0], "r²SCAN+rVV10": [7.0, 8.0, 8.8], "optB88-vdW": [6.8, 7.9, 8.6], "RPBE": [7.1, 8.1, 8.8], "range": [0.5, 0.4, 0.4], "range_without_RPBE": [0.5, 0.4, 0.4]}}}, "in_rev-vdW-DF2": {"apart": {"CH3CH(CH2)O*": "C to 1 Si and 1 Ti; H to 1 Ti; O to 1 Ti", "CH3CH(CH)O*": "C to 1 Si and 2 Ti; H to 1 Ti; C to 1 Ti; O to 1 Ti", "H*": "H to 2 Ti"}, "along_the_path": {"before": {"eV_against_the_top_on_the_structures_mesh": -0.92, "parting_C1–H2_Å": 1.14, "bonded": "C to 1 Si and 1 Ti; H to 1 Ti; O to 1 Ti"}, "top": {"eV_against_the_top_on_the_structures_mesh": 0.0, "parting_C1–H2_Å": 1.76, "bonded": "C to 1 Si and 1 Ti; H to 1 Si and 1 Ti; O to 1 Ti"}, "after": {"eV_against_the_top_on_the_structures_mesh": -0.23, "parting_C1–H2_Å": 2.52, "bonded": "C to 1 Si and 1 Ti; H to 1 Si and 1 Ti; O to 1 Ti"}}, "at_the_top": {"bonds_to_the_slab_Å": {"C1–Si(s)": [1.9], "C1–Ti(s)": [2.33], "H2–Ti(s)": [1.83], "H2–Si(s)": [1.9], "O10–Ti(s)": [1.81]}, "own_bonds_Å": {"C1–C4": 1.53, "C4–C6": 1.53, "C4–O10": 1.42}, "bader_charge_e": -1.67, "bader_charges_e": {"C1": -0.93, "C4": 0.53, "C6": 0.03, "O10": -1.08}, "work_function_eV": {"clean": 4.38, "with_it": 4.28}, "d_band_centre_of_the_bonded_atoms_when_clean_eV": 1.09, "largest_move_of_a_slab_atom_Å": 0.19, "wavenumbers_cm-1": "930i 93 125 166 229 249 326 376 527 553 639 690 844 906 932 993 1047 1095 1167 1258 1288 1342 1425 1433 1451 2845 2942 2948 3010 3019", "structure_Å": "C1 0.00 0.00 1.39; H2 -0.62 -1.60 1.01; H3 0.80 -0.58 1.88; C4 -0.86 0.75 2.41; H5 -0.17 1.27 3.12; C6 -1.79 -0.15 3.22; H7 -2.33 0.45 3.97; H8 -2.51 -0.64 2.56; H9 -1.21 -0.93 3.75; O10 -1.61 1.75 1.75; Ti(s) -0.99 -0.77 -0.58; Si(s) 0.65 1.11 -0.01; Si(s) -0.41 -3.21 0.02; Ti(s) -1.97 2.31 0.07"}}, "run_times": ["a search for a fragment's poses with the learned potential PET-MAD (82 atoms): 400 s on 16 vCPUs (AMD EPYC).", "a search for a step's saddles with the learned potential PET-MAD (82 atoms): 856 s on 16 vCPUs (AMD EPYC).", "rev-vdW-DF2 search for a saddle and its ends in our DFT code, with the learned potential PET-MAD choosing the steps (82 atoms): 316 s on 16 vCPUs (AMD EPYC).", "rev-vdW-DF2 relaxation of a slab in our DFT code (72 atoms): 31 s on 16 vCPUs (AMD EPYC).", "rev-vdW-DF2 single point on a slab in our DFT code, with a search for lower electronic states, 3 runs (72 to 82 atoms): 14 to 344 s each on 16 vCPUs (AMD EPYC).", "r²SCAN+rVV10 single point on a slab in our DFT code, with a search for lower electronic states, 2 runs (72 to 82 atoms): 104 to 218 s each on 16 vCPUs (AMD EPYC, Intel Xeon).", "optB88-vdW single point on a slab in our DFT code, with a search for lower electronic states, 2 runs (72 to 82 atoms): 31 to 81 s each on 16 vCPUs (AMD EPYC, Intel Xeon).", "RPBE single point on a slab in our DFT code, with a search for lower electronic states, 2 runs (72 to 82 atoms): 28 to 40 s each on 16 vCPUs (AMD EPYC, Intel Xeon).", "searches for saddles and their ends with a learned potential, and not DFT (82 atoms): 27 s on one shared H100.", "rev-vdW-DF2 force constants of an adsorbate by finite differences in our DFT code, 2 runs (82 atoms): 465 to 556 s each on 16 vCPUs (AMD EPYC)."]}